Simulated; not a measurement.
{"series": "Crystals in Fm-3m with 1 Al, 1 Sc and 2 X in the primitive cell: Hall coefficients", "what_changes": "the element X, and at times its site or the structure's type", "about": "These values are gathered from the members' own records, and the series may have further members that aren't given here. A pair of members is compared in the methods that have both. The methods disagree on it if two put it in opposite orders, each by more than any stated margin, and it's otherwise too close to tell if one is within that margin. Signs are counted likewise. A percentage is null where the mean size is within the margin. Agreement between methods doesn't show that they're right.", "quantities": [{"quantity": "the mean weak-field Hall coefficient at 295 K, for equal mean free paths, in 1e-10 m³/C", "methods_and_checks": ["Plane-wave PAW DFT, on perfect crystals at zero pressure, some of which may really be disordered, or stable only at another pressure or temperature. The main method is r²SCAN. Every method takes the main one's 0 K lattice. The transport is semiclassical, and the scattering isn't calculated: all states are assumed to have equal paths. The mean is a third of the Hall tensor's trace, and is negative for electrons. Our Hall coefficients missed their lab check, which was fixed beforehand for equal paths. In 15 nonmagnetic compounds at room temperature, two of them silicides and none an aluminide, the main method's differed from the measured ones by a median 59%, with one sign wrong, and 5 of 14 elements' signs were wrong too. For equal times the compounds' differed by 57%, with no sign wrong. With the phonons' own scattering they differed by 39%, with no sign wrong, in the 14 that gave a value. Most of the measurements are of films or were read off figures, and three doubtful ones were left out. Other studies of three of our worst misses, which we looked for only afterwards, differ from those used by up to tenfold and lie nearer to ours, so these figures may overstate our errors up to twofold."], "members": [{"member": "Ni2ScAl (Fm-3m)", "note": "In HSE06 the program warned of a possible lower state, with a gap or unpaired spins, though true metals can get that warning too. None was searched for.", "r²SCAN": 1.29, "PBEsol": 1.27, "LAK": 1.29, "HSE06": 1.42}, {"member": "Cu2ScAl (Fm-3m)", "r²SCAN": 2.72, "PBEsol": 2.65, "LAK": 2.86, "HSE06": 2.93}, {"member": "Pd2ScAl (Fm-3m)", "note": "In HSE06 the program warned of a possible lower state, with a gap or unpaired spins, though true metals can get that warning too. None was searched for. Its lattice has imaginary harmonic phonons at 295 K in PBEsol, of up to 1.9i meV. Whether the real crystal keeps this structure wasn't calculated. In PBEsol the program warned that its phonons hadn't converged with their meshes.", "r²SCAN": 1.36, "PBEsol": 1.46, "LAK": 1.28, "HSE06": 1.21, "r²SCAN with spin–orbit coupling": 1.19}, {"member": "Ag2ScAl (Fm-3m)", "r²SCAN": 2.81, "PBEsol": 2.85, "LAK": 2.68, "HSE06": 3.15, "r²SCAN with spin–orbit coupling": 2.76}, {"member": "Au2ScAl (Fm-3m)", "r²SCAN": 1.26, "PBEsol": 1.3, "LAK": 1.04, "HSE06": 1.47, "r²SCAN with spin–orbit coupling": 0.577}], "agreement": {"margin": 0.05, "all methods": {"on_each_member's_sign": {"agree": 5, "disagree": 0}, "on_each_pair's_order": {"agree": 6, "disagree": 3, "too_close_to_tell": 1}}, "PBEsol against r²SCAN": {"on_each_member's_sign": {"agree": 5, "disagree": 0}, "on_each_pair's_order": {"agree": 9, "disagree": 0, "too_close_to_tell": 1}, "mean_difference": 0.018, "mean_absolute_difference_as_percent_of_the_mean_size": 2.9, "mean_absolute_difference_in_changes_between_members_as_percent_of_their_mean_size": 8.8}, "LAK against r²SCAN": {"on_each_member's_sign": {"agree": 5, "disagree": 0}, "on_each_pair's_order": {"agree": 7, "disagree": 1, "too_close_to_tell": 2}, "mean_difference": -0.058, "mean_absolute_difference_as_percent_of_the_mean_size": 6.0, "mean_absolute_difference_in_changes_between_members_as_percent_of_their_mean_size": 18.8}, "HSE06 against r²SCAN": {"on_each_member's_sign": {"agree": 5, "disagree": 0}, "on_each_pair's_order": {"agree": 7, "disagree": 2, "too_close_to_tell": 1}, "mean_difference": 0.148, "mean_absolute_difference_as_percent_of_the_mean_size": 11.0, "mean_absolute_difference_in_changes_between_members_as_percent_of_their_mean_size": 23.4}, "r²SCAN with spin–orbit coupling against r²SCAN": {"on_each_member's_sign": {"agree": 3, "disagree": 0}, "on_each_pair's_order": {"agree": 3, "disagree": 0}, "mean_difference": -0.301, "mean_absolute_difference_as_percent_of_the_mean_size": 16.6, "mean_absolute_difference_in_changes_between_members_as_percent_of_their_mean_size": 40.8}}}, {"quantity": "the mean weak-field Hall coefficient at 295 K, for equal relaxation times, in 1e-10 m³/C", "methods_and_checks": ["Plane-wave PAW DFT, on perfect crystals at zero pressure, some of which may really be disordered, or stable only at another pressure or temperature. The main method is r²SCAN. Every method takes the main one's 0 K lattice. The transport is semiclassical, and the scattering isn't calculated: all states are assumed to have equal times. The mean is a third of the Hall tensor's trace, and is negative for electrons. Our Hall coefficients missed their lab check, which was fixed beforehand for equal paths. In 15 nonmagnetic compounds at room temperature, two of them silicides and none an aluminide, the main method's differed from the measured ones by a median 59%, with one sign wrong, and 5 of 14 elements' signs were wrong too. For equal times the compounds' differed by 57%, with no sign wrong. With the phonons' own scattering they differed by 39%, with no sign wrong, in the 14 that gave a value. Most of the measurements are of films or were read off figures, and three doubtful ones were left out. Other studies of three of our worst misses, which we looked for only afterwards, differ from those used by up to tenfold and lie nearer to ours, so these figures may overstate our errors up to twofold."], "members": [{"member": "Ni2ScAl (Fm-3m)", "note": "In HSE06 the program warned of a possible lower state, with a gap or unpaired spins, though true metals can get that warning too. None was searched for.", "r²SCAN": 0.954, "PBEsol": 0.821, "LAK": 1.13, "HSE06": 0.801}, {"member": "Cu2ScAl (Fm-3m)", "r²SCAN": 0.24, "PBEsol": 0.321, "LAK": 0.228, "HSE06": 0.239}, {"member": "Pd2ScAl (Fm-3m)", "note": "In HSE06 the program warned of a possible lower state, with a gap or unpaired spins, though true metals can get that warning too. None was searched for. Its lattice has imaginary harmonic phonons at 295 K in PBEsol, of up to 1.9i meV. Whether the real crystal keeps this structure wasn't calculated. In PBEsol the program warned that its phonons hadn't converged with their meshes.", "r²SCAN": 0.637, "PBEsol": 0.653, "LAK": 0.659, "HSE06": 0.533, "r²SCAN with spin–orbit coupling": 0.572}, {"member": "Ag2ScAl (Fm-3m)", "r²SCAN": 0.259, "PBEsol": 0.423, "LAK": 0.032, "HSE06": 0.45, "r²SCAN with spin–orbit coupling": 0.21}, {"member": "Au2ScAl (Fm-3m)", "r²SCAN": 0.056, "PBEsol": 0.115, "LAK": -0.078, "HSE06": 0.188, "r²SCAN with spin–orbit coupling": -0.286}], "agreement": {"margin": 0.05, "all methods": {"on_each_member's_sign": {"agree": 3, "disagree": 1, "too_close_to_tell": 1}, "on_each_pair's_order": {"agree": 9, "disagree": 1}}, "PBEsol against r²SCAN": {"on_each_member's_sign": {"agree": 5, "disagree": 0}, "on_each_pair's_order": {"agree": 9, "disagree": 0, "too_close_to_tell": 1}, "mean_difference": 0.0374, "mean_absolute_difference_as_percent_of_the_mean_size": 21.1, "mean_absolute_difference_in_changes_between_members_as_percent_of_their_mean_size": 30.1}, "LAK against r²SCAN": {"on_each_member's_sign": {"agree": 3, "disagree": 1, "too_close_to_tell": 1}, "on_each_pair's_order": {"agree": 9, "disagree": 0, "too_close_to_tell": 1}, "mean_difference": -0.035, "mean_absolute_difference_as_percent_of_the_mean_size": 26.6, "mean_absolute_difference_in_changes_between_members_as_percent_of_their_mean_size": 43.9}, "HSE06 against r²SCAN": {"on_each_member's_sign": {"agree": 5, "disagree": 0}, "on_each_pair's_order": {"agree": 9, "disagree": 0, "too_close_to_tell": 1}, "mean_difference": 0.013, "mean_absolute_difference_as_percent_of_the_mean_size": 27.1, "mean_absolute_difference_in_changes_between_members_as_percent_of_their_mean_size": 42.1}, "r²SCAN with spin–orbit coupling against r²SCAN": {"on_each_member's_sign": {"agree": 2, "disagree": 1}, "on_each_pair's_order": {"agree": 3, "disagree": 0}, "mean_difference": -0.152, "mean_absolute_difference_as_percent_of_the_mean_size": 47.9, "mean_absolute_difference_in_changes_between_members_as_percent_of_their_mean_size": 50.4}}}, {"quantity": "the mean weak-field Hall coefficient at 295 K, for the phonons' own scattering, in 1e-10 m³/C", "methods_and_checks": ["Plane-wave PAW DFT, on perfect crystals at zero pressure, some of which may really be disordered, or stable only at another pressure or temperature. The main method is r²SCAN. The linearised Boltzmann equation was solved at 295 K, at each functional's own 0 K lattice and without spin–orbit coupling, with harmonic phonons and their couplings from density-functional perturbation theory. It leaves out thermal expansion, anharmonicity, defects and all other scattering. The mean is a third of the Hall tensor's trace, and is negative for electrons. Our Hall coefficients missed their lab check, which was fixed beforehand for equal paths. In 15 nonmagnetic compounds at room temperature, two of them silicides and none an aluminide, the main method's differed from the measured ones by a median 59%, with one sign wrong, and 5 of 14 elements' signs were wrong too. For equal times the compounds' differed by 57%, with no sign wrong. With the phonons' own scattering they differed by 39%, with no sign wrong, in the 14 that gave a value. Most of the measurements are of films or were read off figures, and three doubtful ones were left out. Other studies of three of our worst misses, which we looked for only afterwards, differ from those used by up to tenfold and lie nearer to ours, so these figures may overstate our errors up to twofold."], "members": [{"member": "Ni2ScAl (Fm-3m)", "note": "In HSE06 the program warned of a possible lower state, with a gap or unpaired spins, though true metals can get that warning too. None was searched for.", "r²SCAN": 1.74, "PBEsol": 1.41, "RPBE": 1.49}, {"member": "Cu2ScAl (Fm-3m)", "note": "In r²SCAN the program puts the Hall tensor's numerical error at over 5%.", "r²SCAN": 0.274, "PBEsol": 0.447, "RPBE": 0.388}, {"member": "Pd2ScAl (Fm-3m)", "note": "In HSE06 the program warned of a possible lower state, with a gap or unpaired spins, though true metals can get that warning too. None was searched for. Its lattice has imaginary harmonic phonons at 295 K in PBEsol, of up to 1.9i meV. Whether the real crystal keeps this structure wasn't calculated. In PBEsol the program warned that its phonons hadn't converged with their meshes. There's no value in PBEsol.", "r²SCAN": 1.76, "RPBE": 1.31}, {"member": "Ag2ScAl (Fm-3m)", "r²SCAN": 0.662, "PBEsol": 0.89, "RPBE": 0.71}, {"member": "Au2ScAl (Fm-3m)", "note": "In r²SCAN, PBEsol and RPBE the program warned that its phonons hadn't converged with their meshes.", "r²SCAN": 0.677, "PBEsol": 0.75, "RPBE": 0.603}], "agreement": {"margin": 0.05, "all methods": {"on_each_member's_sign": {"agree": 5, "disagree": 0}, "on_each_pair's_order": {"agree": 8, "disagree": 0, "too_close_to_tell": 2}}, "RPBE against r²SCAN": {"on_each_member's_sign": {"agree": 5, "disagree": 0}, "on_each_pair's_order": {"agree": 8, "disagree": 0, "too_close_to_tell": 2}, "mean_difference": -0.122, "mean_absolute_difference_as_percent_of_the_mean_size": 18.3, "mean_absolute_difference_in_changes_between_members_as_percent_of_their_mean_size": 35.2}, "PBEsol against r²SCAN": {"on_each_member's_sign": {"agree": 4, "disagree": 0}, "on_each_pair's_order": {"agree": 5, "disagree": 0, "too_close_to_tell": 1}, "mean_difference": 0.036, "mean_absolute_difference_as_percent_of_the_mean_size": 24.0, "mean_absolute_difference_in_changes_between_members_as_percent_of_their_mean_size": 40.2}}}, {"quantity": "the transverse magnetoresistance at 295 K, in 10 T and for a path of 10 nm, in %", "methods_and_checks": ["Plane-wave PAW DFT, on perfect crystals at zero pressure, some of which may really be disordered, or stable only at another pressure or temperature. The main method is r²SCAN. Every method takes the main one's 0 K lattice. The transport is semiclassical, and the scattering isn't calculated: all states are assumed to have equal paths. It's a mean over three axes at right angles, and has no lab check."], "members": [{"member": "Ni2ScAl (Fm-3m)", "note": "In HSE06 the program warned of a possible lower state, with a gap or unpaired spins, though true metals can get that warning too. None was searched for.", "r²SCAN": 0.78, "PBEsol": 0.83, "LAK": 0.73, "HSE06": 0.77}, {"member": "Cu2ScAl (Fm-3m)", "r²SCAN": 0.68, "PBEsol": 0.7, "LAK": 0.68, "HSE06": 0.7}, {"member": "Pd2ScAl (Fm-3m)", "note": "In HSE06 the program warned of a possible lower state, with a gap or unpaired spins, though true metals can get that warning too. None was searched for. Its lattice has imaginary harmonic phonons at 295 K in PBEsol, of up to 1.9i meV. Whether the real crystal keeps this structure wasn't calculated. In PBEsol the program warned that its phonons hadn't converged with their meshes.", "r²SCAN": 0.88, "PBEsol": 0.9, "LAK": 0.85, "HSE06": 0.86, "r²SCAN with spin–orbit coupling": 0.72}, {"member": "Ag2ScAl (Fm-3m)", "r²SCAN": 0.85, "PBEsol": 0.84, "LAK": 0.92, "HSE06": 0.83, "r²SCAN with spin–orbit coupling": 0.84}, {"member": "Au2ScAl (Fm-3m)", "r²SCAN": 1.3, "PBEsol": 1.3, "LAK": 1.3, "HSE06": 1.2, "r²SCAN with spin–orbit coupling": 0.99}], "agreement": {"margin": 0.01, "all methods": {"on_each_member's_sign": {"agree": 5, "disagree": 0}, "on_each_pair's_order": {"agree": 8, "disagree": 1, "too_close_to_tell": 1}}, "PBEsol against r²SCAN": {"on_each_member's_sign": {"agree": 5, "disagree": 0}, "on_each_pair's_order": {"agree": 9, "disagree": 0, "too_close_to_tell": 1}, "mean_difference": 0.016, "mean_absolute_difference_as_percent_of_the_mean_size": 2.2, "mean_absolute_difference_in_changes_between_members_as_percent_of_their_mean_size": 10.4}, "LAK against r²SCAN": {"on_each_member's_sign": {"agree": 5, "disagree": 0}, "on_each_pair's_order": {"agree": 9, "disagree": 1}, "mean_difference": -0.002, "mean_absolute_difference_as_percent_of_the_mean_size": 3.3, "mean_absolute_difference_in_changes_between_members_as_percent_of_their_mean_size": 20.1}, "HSE06 against r²SCAN": {"on_each_member's_sign": {"agree": 5, "disagree": 0}, "on_each_pair's_order": {"agree": 10, "disagree": 0}, "mean_difference": -0.026, "mean_absolute_difference_as_percent_of_the_mean_size": 3.8, "mean_absolute_difference_in_changes_between_members_as_percent_of_their_mean_size": 18.7}, "r²SCAN with spin–orbit coupling against r²SCAN": {"on_each_member's_sign": {"agree": 3, "disagree": 0}, "on_each_pair's_order": {"agree": 2, "disagree": 1}, "mean_difference": -0.16, "mean_absolute_difference_as_percent_of_the_mean_size": 15.8, "mean_absolute_difference_in_changes_between_members_as_percent_of_their_mean_size": 66.7}}}]}